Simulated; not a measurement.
{"formula": "Ti6Ir5Zn", "space_group": "C2/m", "property": "orbital make-up of the electronic states", "method": {"name": "r²SCAN, with Löwdin's projections of the states", "program": "our DFT code", "known_error": "In our tests on 61 crystals, our DFT code and VASP agreed within 0.05 eV on a centre and 1 point on a share nine times in ten, but another choice of orbitals often changes a share by 10 to 60% of itself, and typically moves a centre by 0.1 eV, or by 0.3 for an early metal's d and 0.7 for a metal's p."}, "notes": ["Our DFT code projects the states on free atoms' orbitals, made orthogonal by Löwdin's method, and our own script averages over energy, so counts and shares are approximate.", "A shell's centre is the mean energy of the middle 80% of its filled states, over all its element's atoms, and its marks are the means around their 10% and 90% points. Its count includes its share of the bonds, so a formally empty shell has one too.", "In our tests against measurement (in arXiv:1505.05245 and arXiv:2007.11150), r²SCAN put the d states of Zn and Cd 1.6 to 3.2 eV too high.", "Energies are from the Fermi level, and states are counted down to −12 eV, or −17 for Ti 3d and Zn 3d. A shell may have gaps between its marks, so its centre is a mean and needn't be a level. Weight in a distant band can pull a mark far out, and the centre too.", "Densities of states are of both spins, and are converged to about 5%, except beside narrow peaks and in dips. Those at the Fermi level are averaged over about 0.1 eV, so beside a steep edge they take in its tail.", "The rest of the states lies in shells that aren't named, such as most elements' outer s, or in no orbital, as between the atoms. Most metals' empty p shells aren't projected on, so their neighbours' counts and shares take in part of that weight.", "These states are calculated without spin–orbit coupling, which would split Ir 5d."], "structure": {"cell": {"a": 13.833, "b": 5.897, "c": 4.518, "beta": 103.33}, "sites": [["Ti", "4g", 0, 0.2518, 0], ["Ti", "8j", 0.1731, 0.2487, 0.6389], ["Ir", "2c", 0, 0, 0.5], ["Ir", "4i", 0.1586, 0, 0.1226], ["Ir", "4i", 0.3437, 0, 0.8937], ["Zn", "2d", 0, 0.5, 0.5]], "relaxed_in": "r²SCAN", "starting_structure": "a calculated one from the Alexandria database"}, "values": {"filled_shells": {"Ti 3d": {"electrons_per_atom": 2.9, "centre_eV": -2.62, "lower_mark_eV": -5.3, "upper_mark_eV": -0.4}, "Ir 5d": {"electrons_per_atom": 8.0, "centre_eV": -3.67, "lower_mark_eV": -5.3, "upper_mark_eV": -2.0}, "Zn 3d": {"electrons_per_atom": 9.9, "centre_eV": -7.57, "lower_mark_eV": -7.7, "upper_mark_eV": -7.3}}, "states_at_the_fermi_level_per_eV_per_atom": 0.42, "mean_states_per_eV_per_atom_in_ranges_from_the_fermi_level": {"−1.5 to 0 eV": 0.56, "−0.3 to 0 eV": 0.53, "0 to 0.3 eV": 0.56, "0 to 1.5 eV": 1.21}, "shares_at_the_fermi_level_percent": {"Ti 3d": 72, "Ir 5d": 15, "the rest": 13}, "states_at_the_fermi_level_per_eV_per_atom_of_its_element": {"Ti 3d": 0.6, "Ir 5d": 0.15, "Zn 3d": 0.011}}, "ground_state": {"method": "r²SCAN", "program": "our DFT code", "energy_above_hull_meV_per_atom": 3, "magnetic_order": "none"}, "notes_on_the_results": {"notes": ["Within 1.5 eV of the Fermi level the density of states, per eV and atom and averaged over about 0.1 eV, is highest (1.81) at the upper end of that range. Within 1.5 eV of the Fermi level it is lowest (0.42) at the Fermi level."]}, "run_times": {"this_property": ["Our DFT code, r²SCAN single point with density of states (12 atoms, 392 k-points, 2,160-point k-mesh for the density of states): 72 s on 16 vCPUs (AMD EPYC)."]}}